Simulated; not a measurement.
{"what": "the Ge 2p XPS line, atom by atom", "series": ["the Ge 2p line in this stack, by the atom's bonds and depth, with typical atoms of the commonest and the most unlike bondings", "the core lines of HfO₂/SiO₂ on Si(001) and of stacks of the same bonding, by the channel's share of Ge"], "stack": "HfO₂/SiO₂ on Si₀.₅Ge₀.₅(001)", "model": "The clean cell has 289 atoms and is 10.9 × 10.9 Å in the plane. It repeats 16 Å of Si₀.₅Ge₀.₅, 6 Å of amorphous SiO₂, 10 Å of amorphous HfO₂ and 6 Å of amorphous SiO₂, with no vacuum. The cell is a periodic stack of 16 Å of Si₀.₅Ge₀.₅(001), at Si's r²SCAN lattice in the plane, and 10 Å of amorphous HfO₂, of about 9.5 g/cm³, with 6 Å of amorphous SiO₂ between them on each side. The alloy is ordered, and its outermost plane on each face is all Si. The channel's two faces have 24 Si–O and 4 Si–H bonds, and 2 Si–Si between their own atoms. The film has just enough oxygen to close every shell. The learned potentials NEP89 and PET-MAD melted the film and cooled it over about 160 ps, with restraints that kept the faces' chosen bonds, the layers and a small dipole, and kept it from crystallising. It was chosen from several such quenches for a clean gap and a weak field in the channel, in r²SCAN, as HfO₂/SiO₂ on Si(001), whose elements were then changed. r²SCAN made and undid 12 defects in it, to let it settle, and relaxed its atoms and its period. A real interface has many local structures, and this is only one model.", "method": "XPS binding energies by ΔSCF in VASP 6.6.1, with plane waves to 420 eV and PAW potentials, in the screened hybrid HSE06, the meta-GGA r²SCAN and the GGA PBEsol, each self-consistent. A binding energy is the total energy with one core electron taken from one atom, less the ground state's, with the atoms held. The valence electrons relax about the hole. The hole is spherical and has no spin, and the other core electrons are frozen, so there are no multiplets, spin–orbit splittings, satellites or widths. The structures were relaxed beforehand in our DFT code's HSE06. The runs have the one k-point (¼, ¼, ¼). The electron leaves the cell, and the hole's periodic images are removed by this study's own solution of Komsa and Pasquarello's model, with the layers' calculated optical permittivities. That leaves a lone hole at its nearest interface, with the thick layer on each side going on for ever, and with any layer of under 8.5 Å between them as it is. No layer has free carriers. The PAW files are Ge_d_GW, H, Hf_sv_GW, O and Si_GW. VASP's warning from BRMIX comes once, as a charged cell's run starts from neutral atoms' densities, and is harmless there. Where mixing didn't settle, a run went on by direct minimisation, and any error from FEXCP is that first try's.", "known_errors": "Against measurements, this study's HSE06 values (r²SCAN's at metals) were off on average by 0.32 eV (28.4%) in 55 shifts of atoms at interfaces or defects (with the right sign in 50 of the 51 of 0.3 eV or more), 0.33 eV (12.1%) in 16 shifts between layers (with the right sign in 16 of the 16 of 0.3 eV or more) and 0.42 eV (42% of a typical shift of 1 eV) in 38 lines counted from another element's or from a metal's Fermi level. Our marks are 25% with nine right signs in ten for each of the first two groups, and 0.5 eV for the third. By those, the first misses. Without GeO₂'s values, whose miss led us to change Ge's PAW file, the first group was 0.29 eV (26.6%) off, and the first misses. 49 more measured values have no calculated one. A measured peak's assignment to a bonding is itself often inferred, and some were measured on another shell, as Ga's and Ge's 3d. Of the shifts in the first two groups, Ge's 5 were 0.70 eV (39%) off, too small. As a test of the frozen core, HSE06's shifts between gas molecules were set against all-electron ΔSCF in PySCF: Ge 2p was, on average over 4 shifts, 0.04 eV (1%) too large. In r²SCAN, a cell of twice the area moved six shifts in three clean stacks by up to 0.04 eV (4% of a shift of 1 eV), and a 4 × 4 mesh of k-points by up to 0.01. A shift between two layers includes this model's interface dipole. Its error can only be judged from the band offsets, which have the functional's own error too. In our DFT code's HSE06 its barrier for holes from amorphous HfO₂ into amorphous SiO₂, as a mean over its interfaces, is 0.54 eV (53%) under the median of 2 laboratories' measurements.", "conventions": "A shift is positive where the binding energy is higher, and counts from a layer's mean line in the clean stack: Ge 2p from that of the Si₀.₅Ge₀.₅. A mean line is that of the layer's regular inner atoms, with their mean initial state and the mean screening of up to three of them. A shift's initial-state part is that of the core's Kohn–Sham level in the ground state, and its final-state part is the rest, which comes from how the hole is screened. Each binding energy is calculated as a difference from the same line in a gas. A shift uses no measured value. The valence edge of Si₀.₅Ge₀.₅ is its bulk's, at the layer's middle in the clean stack, in each functional's own bands, and a crystal's includes spin–orbit coupling. Its distance from this cell's last filled level is our DFT code's, with r²SCAN's for PBEsol. A measurement from the Fermi level is higher by that level's height over the edge. An IAO charge is an atom's charge in our DFT code's intrinsic atomic orbitals, in HSE06, without the hole. Atoms keep their numbers in the clean stack. A depth counts from the plane that divides two layers, which an interface's own atoms can lie on either side of. Interface 1 is the upper (001) face of Si₀.₅Ge₀.₅ under SiO₂. Interface 2 is the first interface of SiO₂ with HfO₂. Interface 3 is the second interface of SiO₂ with HfO₂. Interface 4 is the lower (001) face of Si₀.₅Ge₀.₅ under SiO₂.", "mean_lines": [{"line": "Ge 2p", "layer": "Si₀.₅Ge₀.₅", "inner_atoms": 32, "of_which_a_hole_counts_in_the_mean": 1, "shift_eV": "the zero", "Ge 2p binding energy from the valence edge of Si₀.₅Ge₀.₅, less that of gaseous GeH₄ from the vacuum, eV": {"HSE06": -7.75, "r²SCAN": -7.63, "PBEsol": -7.41}, "standard_deviation_of_their_initial_state_shifts_in_PBEsol_eV": 0.04, "slope_of_the_layer's_initial_state_shifts_along_z_in_PBEsol_eV_per_nm": 0.03, "part of the line that is screening by the other layers, in the continuum model, eV": 0.02}], "atoms_with_a_hole": [{"atom": "Ge49", "place": "7.4 Å into the Si₀.₅Ge₀.₅ from interface 1", "bonds_angstrom": {"Si44": 2.373, "Si58": 2.375, "Si41": 2.397, "Ge59": 2.411}, "iao_charge": -0.07, "Ge 2p shift, eV": {"HSE06": 0.0, "r²SCAN": 0.0, "PBEsol": 0.0}, "parts_of_PBEsol's_shift_eV": {"initial_state": 0.0, "final_state": 0.0}}, {"atom": "Ge50", "place": "7.4 Å into the Si₀.₅Ge₀.₅ from interface 1", "bonds_angstrom": {"Si58": 2.374, "Si42": 2.38, "Ge45": 2.398, "Ge61": 2.406}, "iao_charge": -0.05, "Ge 2p shift, eV": {"HSE06": -0.04, "r²SCAN": -0.04, "PBEsol": -0.03}, "parts_of_PBEsol's_shift_eV": {"initial_state": -0.02, "final_state": -0.01}}, {"atom": "Ge73", "place": "3.3 Å into the Si₀.₅Ge₀.₅ from interface 1", "bonds_angstrom": {"Ge65": 2.386, "Ge81": 2.392, "Ge70": 2.396, "Ge86": 2.435}, "iao_charge": -0.02, "Ge 2p shift, eV": {"HSE06": -0.05, "r²SCAN": -0.03, "PBEsol": -0.03}, "parts_of_PBEsol's_shift_eV": {"initial_state": -0.03, "final_state": 0.0}}, {"atom": "Ge81", "place": "2.0 Å into the Si₀.₅Ge₀.₅ from interface 1", "bonds_angstrom": {"Si90": 2.339, "Si91": 2.34, "Si76": 2.349, "Ge73": 2.392}, "iao_charge": -0.23, "Ge 2p shift, eV": {"HSE06": -0.25, "r²SCAN": -0.24, "PBEsol": -0.22}, "parts_of_PBEsol's_shift_eV": {"initial_state": -0.3, "final_state": 0.08}}, {"atom": "Ge85", "place": "1.7 Å into the Si₀.₅Ge₀.₅ from interface 1", "bonds_angstrom": {"Si94": 2.39, "Si77": 2.398, "Si95": 2.404, "Si80": 2.412}, "iao_charge": -0.26, "Ge 2p shift, eV": {"HSE06": 0.03, "r²SCAN": 0.02, "PBEsol": 0.02}, "parts_of_PBEsol's_shift_eV": {"initial_state": -0.07, "final_state": 0.09}}, {"atom": "Ge9", "place": "1.9 Å into the Si₀.₅Ge₀.₅ from interface 4", "bonds_angstrom": {"Si1": 2.329, "Si6": 2.365, "Ge22": 2.388, "Ge17": 2.418}, "iao_charge": -0.15, "Ge 2p shift, eV": {"HSE06": -0.18, "r²SCAN": -0.17, "PBEsol": -0.16}, "parts_of_PBEsol's_shift_eV": {"initial_state": -0.19, "final_state": 0.03}}], "agreement_of_the_functionals_on_those_shifts": {"margin": 0.1, "all methods": {"on_each_atom's_sign": {"agree": 2, "disagree": 0, "too_close_to_tell": 4}, "on_each_pair's_order": {"agree": 8, "disagree": 0, "too_close_to_tell": 7}}, "r²SCAN against HSE06": {"on_each_atom's_sign": {"agree": 2, "disagree": 0, "too_close_to_tell": 4}, "on_each_pair's_order": {"agree": 8, "disagree": 0, "too_close_to_tell": 7}, "mean_difference": 0.005, "mean_absolute_difference_as_percent_of_the_mean_size": null, "mean_absolute_difference_in_changes_between_atoms_as_percent_of_their_mean_size": 9.7}, "PBEsol against HSE06": {"on_each_atom's_sign": {"agree": 2, "disagree": 0, "too_close_to_tell": 4}, "on_each_pair's_order": {"agree": 8, "disagree": 0, "too_close_to_tell": 7}, "mean_difference": 0.0117, "mean_absolute_difference_as_percent_of_the_mean_size": null, "mean_absolute_difference_in_changes_between_atoms_as_percent_of_their_mean_size": 13.8}}, "PBEsol's initial-state shifts of all the Ge atoms, with no hole": [{"layer": "Si₀.₅Ge₀.₅", "bonded_to": "four Ge", "atoms": 8, "mean_eV": 0.01, "range_eV": [-0.03, 0.05]}, {"layer": "Si₀.₅Ge₀.₅", "bonded_to": "two Ge and two Si", "atoms": 10, "mean_eV": -0.06, "range_eV": [-0.19, -0.02]}, {"layer": "Si₀.₅Ge₀.₅", "bonded_to": "three Si and one Ge", "atoms": 20, "mean_eV": -0.01, "range_eV": [-0.3, 0.09]}, {"layer": "Si₀.₅Ge₀.₅", "bonded_to": "four Si", "atoms": 2, "mean_eV": -0.17, "range_eV": [-0.26, -0.07]}], "median minutes for one hole on 32 CPUs, with each functional starting from the last one's orbitals": {"PBEsol": 16.6, "r²SCAN": 10.8, "HSE06": 88.2}, "run_times": ["single points of the ground state in VASP, in PBEsol, then r²SCAN, then HSE06 (289 atoms): 10,082 s on 32 vCPUs (AMD EPYC).", "single points with a core hole in VASP, in PBEsol, then r²SCAN, then HSE06, 6 runs (289 atoms): 4,925 to 10,290 s each on 32 vCPUs (AMD EPYC, Intel Xeon)."]}